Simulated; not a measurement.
{"formula": "CaLa2SnO", "space_group": "P4/mmm", "property": "orbital make-up of the electronic states", "method": {"name": "r²SCAN+rVV10, with Löwdin's projections of the states", "program": "our DFT code", "known_error": "In our tests on 61 crystals, our DFT code and VASP agreed within 0.05 eV on a centre and 1 point on a share nine times in ten, but another choice of orbitals often changes a share by 10 to 60% of itself, and typically moves a centre by 0.1 eV, or by 0.3 for an early metal's d and 0.7 for a metal's p."}, "notes": ["Our DFT code projects the states on free atoms' orbitals, made orthogonal by Löwdin's method, and our own script averages over energy, so counts and shares are approximate.", "A shell's centre is the mean energy of the middle 80% of its filled states, over all its element's atoms, and its marks are the means around their 10% and 90% points. Its count includes its share of the bonds, so a formally empty shell has one too.", "What a shell has below the lowest energy that is counted, as in the 2s bands of N, O and F, is left out, so its count can be short.", "Energies are from the Fermi level, and states are counted down to −12 eV, or −17 for Sn 5s. A shell may have gaps between its marks, so its centre is a mean and needn't be a level. Weight in a distant band can pull a mark far out, and the centre too.", "Densities of states are of both spins, and are converged to about 5%, except beside narrow peaks and in dips. Those at the Fermi level are averaged over about 0.1 eV, so beside a steep edge they take in its tail.", "The rest of the states lies in shells that aren't named, such as most elements' outer s, or in no orbital, as between the atoms. Most metals' empty p shells aren't projected on, so their neighbours' counts and shares take in part of that weight.", "The empty d shell of Ca is projected on for the shares, and not for the counts.", "The d shells of Ca and La are wide enough to take in part of the neighbours' states, so their weight in the filled states and at the Fermi level can be too high.", "The f shell of La is empty in the free atom, so its count is mixed in from other states, and its weight in the filled states and at the Fermi level depends much on the projection.", "These states are calculated without spin–orbit coupling, which would split Sn 5p."], "caution": "The crystal's structure or ground state is in some doubt; see the notes after the results.", "values": {"filled_shells": {"La 5d": {"electrons_per_atom": 2.2, "centre_eV": -2.23, "lower_mark_eV": -6.5, "upper_mark_eV": -0.2}, "La 4f": {"electrons_per_atom": 0.2, "centre_eV": -2.35, "lower_mark_eV": -5.8, "upper_mark_eV": -0.1}, "Sn 5s": {"electrons_per_atom": 1.4, "centre_eV": -7.44, "lower_mark_eV": -7.7, "upper_mark_eV": -6.9}, "Sn 5p": {"electrons_per_atom": 3.2, "centre_eV": -2.19, "lower_mark_eV": -3.0, "upper_mark_eV": -1.5}, "O 2p": {"electrons_per_atom": 4.9, "centre_eV": -5.56, "lower_mark_eV": -6.2, "upper_mark_eV": -4.7}}, "states_at_the_fermi_level_per_eV_per_atom": 0.74, "mean_states_per_eV_per_atom_in_ranges_from_the_fermi_level": {"−1.5 to 0 eV": 0.31, "−0.3 to 0 eV": 0.7, "0 to 0.3 eV": 0.76, "0 to 1.5 eV": 1.05}, "shares_at_the_fermi_level_percent": {"La 5d": 63, "Ca 3d": 13, "La 4f": 9, "Sn 5p": 5, "O 2p": 2, "the rest": 7}, "states_at_the_fermi_level_per_eV_per_atom_of_its_element": {"Ca 3d": 0.49, "La 5d": 1.16, "La 4f": 0.17, "Sn 5s": 0.015, "Sn 5p": 0.2, "O 2p": 0.081}}, "structure": {"cell": {"a": 5.074, "c": 4.787}, "sites": [["Ca", "1a", 0, 0, 0], ["La", "2e", 0, 0.5, 0.5], ["Sn", "1c", 0.5, 0.5, 0], ["O", "1b", 0, 0, 0.5]], "relaxed_in": "r²SCAN+rVV10", "starting_structure": "a calculated one from the Alexandria database"}, "ground_state": {"method": "r²SCAN+rVV10", "program": "our DFT code", "energy_above_hull_meV_per_atom": 66, "magnetic_order": "ferromagnetic", "kind_of_order_is_decided_in_this_method": false}, "notes_on_the_results": {"notes": ["Within 1.5 eV of the Fermi level the density of states, per eV and atom and averaged over about 0.1 eV, is highest (1.51) at the upper end of that range. Within 1.5 eV of the Fermi level it is lowest (0.067) at −1.15 eV.", "The remaining notes are on the crystal's structure and ground state.", "DFT often gives a metal weak moments that the real one lacks, so this one's may not be real."]}, "run_times": {"this_property": ["Our DFT code, r²SCAN+rVV10 single point with density of states, 4 runs (5 atoms, 2,366-point k-mesh for the density of states, spin-polarised): from 26 s (392 k-points) to 39 s (11×11×11 k-mesh) on 16 vCPUs (AMD EPYC), summing to 2.1 min.", "Of these, the runs added for the analysis of the shells (methods run: r²SCAN+rVV10) used 17 vCPU-minutes.", "Of these, the runs added for the analysis of the Fermi level (methods run: r²SCAN+rVV10) used 17 vCPU-minutes.", "A calculation may also rest on runs that weren't added for it."]}}